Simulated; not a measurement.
{"material": "amorphous SiO₂/largely crystalline HfO₂ with an oxide layer of 75% Be and 25% Li", "family": "dipole layers between amorphous silica and largely crystalline hafnia", "design": {"dopant": "Li", "codopant": "Be", "share": 75}, "added_cations_1e14_per_cm2": {"Be": 5.44, "Li": 1.81}, "method": "Learned potentials made this structure. NEP89 quenched the two films, and PET-MAD relaxed them, and then, with every mass set to 25 u, melted the middle of the stack at 5000 K, held it at 3200 K for 4.5 ps, cooled it to 1400 K in 9 ps and then to 100 K, and relaxed it. r²SCAN at 500 eV (PAW, Γ point, dipole correction) then relaxed it for up to 12 steps, towards 0.12 eV/Å. Atoms tagged 0 stayed where the potentials put them, and those tagged 2 moved as one body. The undoped stacks' and crystalline oxides' values were calculated beforehand in the DFT code, with the same PAW files. A threshold shift is the vacuum step of a blank, which is the same stack with a layer of HfO₂, less this stack's.", "check_against_measurements": "This method missed its check: for six elements, differences between mean shifts were 0.32 V off, where 0.25 was allowed and predicting no change gives 0.44. That supports a large change's direction, and not its size. The other quantities are unchecked. No measured shift was compared for Be. No measured shift was compared for Li.", "limits": "There is no silicon channel, gate metal or fixed charge, and the layer was put at the interface by hand. The potentials have no explicit long-range electrostatics. PET-MAD's energies favour large dipoles more than r²SCAN's do, so it probably exaggerates differences between layers. The slab's free faces can set its gap. The melt's height is fixed by an assumed volume for each oxide, which the added thickness mostly repeats.", "note": "This is one small glass. Its step scatters from glass to glass by 0.6 to 1.2 V, depending on the layer, so only the mean of many is a prediction. A state's shares are as the DFT code divides it among the atoms, and another division would give other shares.", "zero_of_the_shifts": "The blank only adds HfO₂ to HfO₂, which should shift nothing, yet its vacuum step lies 0.26 ± 0.05 V from that of the stack with no layer, for an unknown cause. So the zero of these shifts is unsure by about that much, and those from the blank were mostly more negative than the measured ones. This layer's mean shift is negative from the blank and positive from the stack with no layer, so the calculation doesn't show which way it moves a threshold.", "threshold_shift_of_all_cells_V": {"mean": -0.21, "standard_error": 0.079, "cells": 128, "mean_from_the_stack_with_no_layer": 0.055}, "r2SCAN": {"vacuum_step_hafnia_less_silica_eV": -0.794, "slab_gap_eV": 4.223, "highest_filled_state_shares": {"Si": 0.0, "O": 0.94, "Hf": 0.05, "Be": 0.0, "Li": 0.0}, "lowest_empty_state_shares": {"Si": 0.03, "O": 0.44, "Hf": 0.52, "Be": 0.01, "Li": 0.01}, "threshold_shift_V": -0.473, "largest_force_left_eV_per_angstrom": 0.062, "dopants": {"Be": {"effective_coordination_number": 3.03, "oxygen_bond_angstrom": 1.57, "share_of_its_oxygens_on_Si": 0.6, "share_of_its_oxygens_on_Hf": 0.53}, "Li": {"effective_coordination_number": 4.37, "oxygen_bond_angstrom": 2.026, "share_of_its_oxygens_on_Si": 0.4, "share_of_its_oxygens_on_Hf": 0.8}}, "Si_O_Si_bridges": 42, "oxygens_on_one_Si": 12, "O_O_bonds": 0}, "structure_from_the_learned_potentials": {"cell_angstrom": [10.5, 10.5, 28.0], "elements": "Si O Si O O O O O O Si O O Si O O O Si O O O Si O O O Si O O O O O Si O Si Si Si Si Si Si O O O O O Si Si O O O Si O O Si O Si Si O O Si O Si O O O O Si O O O O O Si O O O O Hf O O O O Hf O O Hf O Hf Hf O O O O O Hf O Hf O Hf O Hf Hf Hf O Hf O Hf O Hf O Hf O O Hf O O Hf O Hf O O O O O O Hf Hf Hf Hf O O O O Hf O O O O O O O O O Hf O O Be Be Li Be O Be O Be O Li Be O O O O", "tags": "110101100111101110000000111110101111000111001001001010011001101110010001122221121222121211112112111212122211222112112211121112211222222211112212111111111111111", "positions_angstrom": [[9.166, 3.534, 15.504], [6.315, 10.475, 11.497], [9.562, 9.841, 6.75], [0.376, 7.11, 11.941], [8.583, 8.67, 6.142], [6.097, 1.107, 16.668], [0.437, 1.888, 12.051], [3.155, 3.699, 8.306], [9.185, 4.072, 6.046], [3.196, 5.211, 11.781], [2.261, 0.312, 10.428], [0.322, 9.78, 11.898], [7.966, 7.686, 9.882], [2.905, 9.26, 8.038], [4.272, 9.119, 10.307], [5.745, 3.354, 10.148], [2.784, 9.407, 9.676], [1.441, 1.63, 7.741], [7.373, 2.01, 6.225], [2.531, 6.176, 7.756], [7.741, 3.559, 6.677], [5.068, 5.57, 8.035], [2.299, 7.861, 5.815], [6.284, 1.317, 8.497], [1.431, 0.481, 11.835], [1.218, 2.964, 9.986], [9.353, 8.503, 10.163], [4.509, 4.331, 12.299], [5.08, 8.586, 12.782], [8.574, 0.166, 7.767], [5.432, 8.111, 14.267], [7.752, 3.458, 8.332], [5.553, 9.063, 11.312], [6.913, 2.532, 9.369], [5.864, 3.668, 11.748], [7.268, 1.203, 11.917], [7.122, 0.737, 7.24], [2.515, 6.272, 6.138], [0.587, 4.054, 7.761], [2.339, 0.522, 13.13], [6.24, 2.312, 12.564], [3.417, 5.498, 10.184], [2.121, 0.061, 5.837], [1.067, 1.28, 6.172], [8.575, 5.273, 11.656], [4.037, 5.784, 5.661], [10.129, 0.573, 5.838], [1.594, 8.376, 10.055], [3.575, 5.255, 8.59], [0.416, 9.106, 7.262], [7.112, 4.662, 11.993], [7.108, 8.424, 6.841], [9.741, 4.154, 11.394], [5.492, 5.781, 6.475], [1.964, 9.177, 6.712], [6.716, 8.034, 10.856], [6.887, 7.297, 14.314], [1.657, 3.068, 8.478], [7.347, 8.009, 8.401], [0.681, 3.432, 11.406], [8.376, 6.154, 10.297], [6.373, 9.893, 6.682], [1.117, 6.209, 14.516], [1.869, 4.267, 12.079], [0.273, 8.366, 11.002], [0.985, 2.749, 5.463], [1.237, 5.369, 5.59], [7.85, 1.9, 10.541], [6.233, 7.219, 6.209], [6.572, 4.59, 6.149], [0.334, 4.105, 6.16], [8.936, 6.001, 13.061], [9.559, 7.23, 16.894], [2.296, 8.206, 20.716], [0.533, 3.273, 22.531], [4.045, 7.093, 21.003], [5.791, 5.686, 20.517], [0.542, 1.699, 18.931], [3.917, 1.393, 18.573], [7.549, 0.466, 22.468], [6.07, 0.212, 18.393], [4.041, 3.277, 22.53], [0.54, 0.464, 22.474], [4.039, 1.842, 21.005], [7.735, 4.327, 15.275], [0.545, 7.09, 21.01], [9.276, 8.404, 18.487], [7.537, 3.276, 22.527], [7.526, 4.485, 18.21], [7.978, 9.909, 18.066], [2.694, 9.469, 16.967], [2.307, 4.279, 16.419], [9.288, 4.426, 22.105], [0.436, 9.997, 15.274], [5.656, 5.187, 18.49], [2.284, 0.43, 20.52], [9.347, 5.465, 18.262], [2.134, 6.908, 16.953], [6.079, 5.4, 15.349], [2.287, 4.425, 22.105], [2.369, 10.488, 15.073], [5.789, 2.957, 20.71], [0.65, 8.022, 15.733], [4.038, 5.717, 22.471], [0.535, 1.839, 21.003], [4.052, 8.525, 22.531], [9.283, 1.089, 18.157], [0.33, 7.057, 18.997], [5.79, 4.427, 22.099], [7.545, 8.526, 22.529], [5.796, 8.21, 20.708], [4.036, 7.872, 16.992], [10.138, 4.669, 16.158], [9.288, 5.686, 20.524], [2.218, 5.4, 18.341], [5.259, 3.933, 16.346], [9.298, 9.678, 22.1], [9.299, 8.207, 20.716], [3.896, 4.125, 18.502], [1.948, 1.456, 16.668], [0.142, 9.867, 18.062], [0.55, 8.522, 22.537], [7.84, 7.034, 18.952], [3.603, 2.727, 16.843], [2.021, 0.362, 18.333], [7.54, 1.842, 20.999], [5.798, 9.675, 22.1], [7.525, 1.752, 18.927], [5.054, 9.102, 18.122], [5.793, 0.433, 20.517], [7.536, 5.718, 22.477], [7.545, 7.093, 21.004], [4.042, 0.466, 22.473], [2.286, 2.954, 20.72], [9.294, 0.432, 20.513], [2.282, 5.681, 20.521], [2.377, 8.432, 14.58], [4.012, 1.302, 15.306], [4.024, 6.721, 18.778], [4.51, 6.894, 14.912], [0.539, 5.714, 22.482], [2.297, 9.675, 22.105], [0.5, 4.497, 18.65], [9.287, 2.96, 20.711], [5.235, 0.435, 15.62], [8.391, 7.158, 13.96], [7.065, 2.8, 17.077], [2.491, 7.005, 13.917], [5.88, 6.48, 16.971], [9.628, 1.91, 13.121], [9.686, 7.922, 14.242], [1.112, 4.982, 15.623], [9.779, 2.962, 14.143], [9.778, 9.765, 13.718], [10.433, 6.697, 13.347], [3.104, 6.52, 12.634], [8.516, 0.872, 12.882], [8.957, 2.314, 16.602], [5.202, 9.341, 15.306]]}, "structure_after_r2SCAN": {"cell_angstrom": [10.5, 10.5, 28.0], "elements": "Si O Si O O O O O O Si O O Si O O O Si O O O Si O O O Si O O O O O Si O Si Si Si Si Si Si O O O O O Si Si O O O Si O O Si O Si Si O O Si O Si O O O O Si O O O O O Si O O O O Hf O O O O Hf O O Hf O Hf Hf O O O O O Hf O Hf O Hf O Hf Hf Hf O Hf O Hf O Hf O Hf O O Hf O O Hf O Hf O O O O O O Hf Hf Hf Hf O O O O Hf O O O O O O O O O Hf O O Be Be Li Be O Be O Be O Li Be O O O O", "tags": "110101100111101110000000111110101111000111001001001010011001101110010001122221121222121211112112111212122211222112112211121112211222222211112212111111111111111", "positions_angstrom": [[8.976, 3.668, 15.355], [6.286, 10.51, 11.425], [9.562, 9.841, 6.75], [0.313, 7.149, 11.891], [8.583, 8.67, 6.142], [5.957, 1.225, 16.504], [0.359, 1.921, 12.01], [3.155, 3.699, 8.306], [9.185, 4.072, 6.046], [3.153, 5.231, 11.774], [2.204, 0.35, 10.343], [0.266, 9.831, 11.819], [7.942, 7.702, 9.876], [2.905, 9.26, 8.038], [4.257, 9.167, 10.233], [5.683, 3.347, 10.12], [2.754, 9.435, 9.655], [1.441, 1.63, 7.741], [7.373, 2.01, 6.225], [2.531, 6.176, 7.756], [7.741, 3.559, 6.677], [5.068, 5.57, 8.035], [2.299, 7.861, 5.815], [6.284, 1.317, 8.497], [1.368, 0.531, 11.746], [1.208, 2.982, 9.982], [9.323, 8.531, 10.114], [4.49, 4.391, 12.309], [4.958, 8.655, 12.681], [8.574, 0.166, 7.767], [5.3, 8.22, 14.176], [7.752, 3.458, 8.332], [5.519, 9.105, 11.248], [6.883, 2.55, 9.362], [5.811, 3.679, 11.72], [7.214, 1.234, 11.894], [7.122, 0.737, 7.24], [2.515, 6.272, 6.138], [0.587, 4.054, 7.761], [2.32, 0.596, 13.0], [6.164, 2.319, 12.538], [3.401, 5.499, 10.178], [2.121, 0.061, 5.837], [1.067, 1.28, 6.172], [8.527, 5.288, 11.608], [4.037, 5.784, 5.661], [10.129, 0.573, 5.838], [1.575, 8.395, 10.035], [3.575, 5.255, 8.59], [0.416, 9.106, 7.262], [7.079, 4.647, 11.919], [7.108, 8.424, 6.841], [9.724, 4.21, 11.334], [5.492, 5.781, 6.475], [1.964, 9.177, 6.712], [6.693, 8.065, 10.847], [6.744, 7.391, 14.215], [1.657, 3.068, 8.478], [7.347, 8.009, 8.401], [0.643, 3.462, 11.387], [8.334, 6.167, 10.251], [6.373, 9.893, 6.682], [0.942, 6.328, 14.411], [1.85, 4.259, 12.076], [0.235, 8.406, 10.956], [0.985, 2.749, 5.463], [1.237, 5.369, 5.59], [7.825, 1.95, 10.543], [6.233, 7.219, 6.209], [6.572, 4.59, 6.149], [0.334, 4.105, 6.16], [8.83, 6.059, 12.999], [9.354, 7.384, 16.733], [2.08, 8.351, 20.552], [0.317, 3.417, 22.367], [3.829, 7.237, 20.839], [5.575, 5.83, 20.353], [0.323, 1.823, 18.767], [3.703, 1.534, 18.411], [7.333, 0.61, 22.304], [5.863, 0.352, 18.232], [3.825, 3.421, 22.365], [0.324, 0.608, 22.31], [3.823, 1.986, 20.84], [7.539, 4.439, 15.106], [0.329, 7.234, 20.845], [9.057, 8.539, 18.331], [7.321, 3.42, 22.363], [7.318, 4.613, 18.05], [7.758, 10.039, 17.94], [2.465, 9.564, 16.837], [2.084, 4.398, 16.276], [9.071, 4.57, 21.94], [0.285, 10.143, 15.07], [5.446, 5.301, 18.35], [2.067, 0.574, 20.355], [9.134, 5.602, 18.097], [1.93, 7.024, 16.803], [5.865, 5.493, 15.211], [2.071, 4.569, 21.94], [2.233, 10.597, 14.948], [5.573, 3.102, 20.545], [0.47, 8.18, 15.617], [3.822, 5.861, 22.306], [0.319, 1.984, 20.838], [3.835, 8.669, 22.367], [9.066, 1.216, 18.009], [0.124, 7.197, 18.832], [5.574, 4.571, 21.934], [7.329, 8.67, 22.365], [5.58, 8.354, 20.544], [3.841, 7.978, 16.851], [9.922, 4.822, 16.015], [9.072, 5.83, 20.36], [2.0, 5.533, 18.203], [5.052, 4.036, 16.197], [9.082, 9.822, 21.936], [9.082, 8.352, 20.552], [3.68, 4.254, 18.365], [1.746, 1.568, 16.514], [-0.074, 9.994, 17.866], [0.334, 8.666, 22.372], [7.628, 7.167, 18.785], [3.384, 2.859, 16.709], [1.8, 0.49, 18.177], [7.324, 1.986, 20.834], [5.582, 9.819, 21.935], [7.315, 1.898, 18.765], [4.842, 9.251, 17.939], [5.576, 0.577, 20.353], [7.32, 5.862, 22.312], [7.329, 7.237, 20.84], [3.826, 0.61, 22.309], [2.07, 3.098, 20.555], [9.078, 0.576, 20.349], [2.065, 5.826, 20.357], [2.225, 8.533, 14.458], [3.841, 1.428, 15.2], [3.817, 6.854, 18.626], [4.358, 7.024, 14.811], [0.323, 5.859, 22.317], [2.08, 9.819, 21.941], [0.283, 4.636, 18.497], [9.071, 3.104, 20.547], [5.081, 0.572, 15.464], [8.241, 7.23, 13.87], [6.872, 2.921, 16.906], [2.302, 7.105, 13.805], [5.684, 6.575, 16.833], [9.556, 1.952, 13.077], [9.52, 8.033, 14.111], [0.909, 5.12, 15.503], [9.635, 3.089, 14.013], [9.591, 9.852, 13.585], [10.29, 6.793, 13.28], [3.013, 6.552, 12.595], [8.453, 0.898, 12.863], [8.768, 2.452, 16.448], [5.043, 9.479, 15.163]]}, "run_times": ["melt and quench of 2 cells with the learned potential PET-MAD, 64 runs (159 atoms): 2,230 to 5,603 s each on 4 vCPUs (AMD EPYC, Intel Xeon).", "r²SCAN relaxation, 128 runs (159 atoms): 107 to 1,411 s each on 16 vCPUs (AMD EPYC, Intel Xeon).", "HSE06 single point, 4 runs (159 atoms): 487 to 757 s each on 16 vCPUs (AMD EPYC, Intel Xeon)."]}